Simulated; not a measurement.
{"property": "formation energy and charge levels of a defect in a 2D semiconductor or insulator", "host": "monolayer ZrS₂ (1T)", "formula": "ZrS2", "defect": "an adatom of Mo", "symbol": "Mo_ad", "series": ["Adatoms on monolayer ZrS₂, with what is put in changing", "Monolayers with Mo as an adatom, with the host changing"], "method": "Plane-wave PAW DFT in our DFT code, on a free-standing monolayer that repeats only in its plane, with no symmetry and no vibrations. r²SCAN+rVV10 made 106 rough relaxations in a cell of 36 sites at one k-point, from different sites, remade bonds, random moves and net spins, and from the lowest neutral shapes among 120 relaxations in a learned potential. The search had no starts from the learned potential PET-MAD. In 3,051 other cases its starts gave a neutral form over 0.1 eV (4% of a typical gap) below the other first starts' in 1.0%, and such a form of another defect in 2.4%. That test covered only neutral states. r²SCAN+rVV10 relaxed the lowest few at each charge in the main cell of 108 sites at Γ, and HSE06, which has no dispersion here, relaxed the lowest few of those, and each charge's shape at the next. r²SCAN+rVV10 also tried HSE06's lowest. rev-vdW-DF2 relaxed only r²SCAN+rVV10's lowest, or failing that HSE06's. Each of these three functionals has its own lattice, which is held. Forces were brought under 0.025 eV/Å. The charges from −2 to +2 were tried. The screened hybrid is a single point on HSE06's structure. It is r²SCAN with a share of exact exchange that follows the sheet's calculated screening, from 9% at short range to 100% at long range. Spin–orbit coupling is only in the values that name it, which are single points with any moment along the normal. Each listed charge's lowest state in the main cell was tested by our DFT code's search for lower electronic states. A charged cell is corrected to a lone defect by our own form of the dielectric-slab correction (after Komsa and others, Phys. Rev. X 4, 031044), with r²SCAN+rVV10's static polarisabilities and the far atoms' potentials.", "lab_check_and_known_error": "This kind missed its lab check for levels, sites and ionisation energies, and passed it for the type of doping. The levels were measured by tunnelling in Mo and W dichalcogenides on substrates, while these sheets are free, and are themselves uncertain by 0.1 to 0.35 eV. With spin–orbit shifts added, HSE06's one-electron levels missed 21 measured depths by 0.30 eV on average (14% of the gap, against a mark of 10%), mostly by being shallower, and ordered 87% of clearly different pairs rightly. Its charge transition levels missed 12 by 0.29 eV (15%), the screened hybrid's by 0.27 (14%), and both ordered only 55% rightly. HSE06 had the measured type of doping in 24 of 26 cases, and the site, shape or spin in 10 of 14, some of them measured on thicker crystals, and two hosts' ionisation energies missed by 3% on average. Before doubtful measurements were set aside those were 25 of 29, 10 of 15 and, for three hosts, 6%. No formation energy was checked against a measurement. In r²SCAN+rVV10, and mostly in Mo and W dichalcogenides, a cell about twice as large moved formation energies and levels by 0.02 eV on average (under 1% of the mean energy or gap), though a shallow carrier's can move by 0.2. In that functional VASP repeated 49 formation energies to 0.02 eV on average (0.7% of their mean size), and 99 levels to under 0.01 eV (0.3% of the gap). In 59 cases from across this kind, a search with three times the starts found an HSE06 state that was over 0.1 eV lower (4% of a typical gap) at 10 of 195 charges, by up to 0.85 eV, though at none in a Mo or W dichalcogenide.", "definitions": "A defect counts as named while its guests stay near their sites and no other atom leaves its own by most of a bond. Other defects of the same atoms, such as swaps, weren't searched in full. Charge transition levels are thermodynamic, between the lowest shapes and spins found at each charge, and include the weakly screened energy of charging a sheet in vacuum. Of the band gaps, only the screened hybrid's and G₀W₀'s have that energy too, so a level just beyond another method's edge (a negative depth) can be inside a free sheet's gap. The screened hybrid's depths can be a few tenths of an eV too large, as its gap is mostly wider than G₀W₀'s and lacks spin–orbit coupling. A substrate or a dielectric would narrow the gap, and make donors and acceptors shallower. A carrier spreads over the cell if its mean weight on the outer half of the atoms is over 60% of that on all. A charge that is only such a carrier isn't counted, and a method that doesn't hold a charge has no value for its levels. A defect that is positive at mid-gap acts as a donor, and one that is negative as an acceptor, while a neutral one may still be a deep trap. There two charges are given where a level lies within 0.1 eV, and a neutral defect's spread carrier counts as given up. The screening length is 2π times the in-plane polarisability. One-electron levels are Kohn–Sham eigenvalues above that method's valence band, aligned by the far atoms with no charge correction. They're among the ten bands on either side of the last filled one, less those that spread over the cell. Without spin or spin–orbit coupling each holds two electrons. HSE06's solid reservoirs have r²SCAN+rVV10's cells, which are scaled to its own minimum unless they hold layers, chains or molecules. In a limit that is rich in one of the host's elements, the monolayer sets the other's, and no further compound is considered. A method in which the monolayer is unstable against its elements has no such limits. Heights count from the bent sheet, and nearest atoms are in Å from the defect's middle, with z along the normal. Moments are Hirshfeld's. A small v is a vacancy.", "notes": ["Mo_ad(+2) has another spin within 0.05 eV in HSE06, so its spin is undecided.", "The charge +3 wasn't tried, and may be stable too.", "In HSE06 the charge +1 is stable over less than 0.15 eV, which is within the method's error.", "In HSE06 the charge -1 is stable over less than 0.15 eV, which is within the method's error."], "host_values": {"lattice_constants_Å": {"HSE06": [3.678], "r²SCAN+rVV10": [3.678], "rev-vdW-DF2": [3.664]}, "bonds_in_HSE06_Å": {"Zr–S": [2.56]}, "band_gap_eV": {"HSE06": 2.05, "screened hybrid": 2.86, "r²SCAN+rVV10": 1.54, "rev-vdW-DF2": 1.14, "r²SCAN+rVV10 with spin–orbit coupling": 1.49, "G₀W₀ from r²SCAN, on HSE06's structure": 2.77}, "valence_band_from_the_vacuum_eV": {"HSE06": -7.11, "screened hybrid": -7.51, "r²SCAN+rVV10": -6.8, "rev-vdW-DF2": -6.59, "r²SCAN+rVV10 with spin–orbit coupling": -6.76}, "static_screening_length_in_r²SCAN+rVV10_Å": 122.3, "carriers_trapped_by_the_perfect_sheet": {"about": "In the same cells and methods, the sheet with no defect was searched for a pair of holes or of electrons that traps itself, from joined atoms and broken bonds, and in HSE06 for a single carrier, from a few distortions. A positive depth means that they are lower trapped than in the band, and a negative one that the state is metastable. No barrier to trapping was calculated, and none of this was checked against a measurement.", "states": [{"carriers": "two holes", "structure_in_HSE06": "Of the host's atoms, these have drawn together: S–S from 3.68 to 2.08 Å. Of the host's atoms, these have drawn apart: S–Zr from 2.56 to 3.67 Å (×2). The sheet bends by 0.3 Å across the cell.", "transition": "(+2/0)", "above_the_valence_band_eV": {"HSE06": -0.04, "screened hybrid": 0.24, "r²SCAN+rVV10": -0.44}}]}, "formation_energy_eV_per_formula_unit": {"HSE06": -5.29, "r²SCAN+rVV10": -5.19, "rev-vdW-DF2": -4.7}}, "formation_energy_when_neutral_eV": {"from bcc Mo": {"HSE06": 2.14, "r²SCAN+rVV10": 2.34, "rev-vdW-DF2": 2.08}}, "energy_released_as_the_free_neutral_atom_joins_the_sheet_eV": {"HSE06": 3.12, "r²SCAN+rVV10": 3.65, "rev-vdW-DF2": 4.68}, "charge_with_the_Fermi_level_at_mid_gap": {"HSE06": "+1 or 0", "screened hybrid": "0", "r²SCAN+rVV10": "0", "rev-vdW-DF2": "0"}, "charges_stable_within_the_gap": {"HSE06": [2, 1, 0, -1], "screened hybrid": [2, 1, 0, -1, -2]}, "charge_transition_levels": [{"transition": "(+2/+1)", "from_the_vacuum_eV": {"HSE06": -6.24, "screened hybrid": -6.34, "r²SCAN+rVV10": -6.28, "rev-vdW-DF2": -6.32, "r²SCAN+rVV10 with spin–orbit coupling": -6.28}, "above_the_valence_band_eV": {"HSE06": 0.87, "screened hybrid": 1.17, "r²SCAN+rVV10": 0.52, "rev-vdW-DF2": 0.28, "r²SCAN+rVV10 with spin–orbit coupling": 0.48}, "below_the_conduction_band_eV": {"HSE06": 1.19, "screened hybrid": 1.69, "r²SCAN+rVV10": 1.01, "rev-vdW-DF2": 0.86, "r²SCAN+rVV10 with spin–orbit coupling": 1.01}}, {"transition": "(+1/0)", "from_the_vacuum_eV": {"HSE06": -6.17, "screened hybrid": -6.18, "r²SCAN+rVV10": -6.18, "rev-vdW-DF2": -6.3, "r²SCAN+rVV10 with spin–orbit coupling": -6.18}, "above_the_valence_band_eV": {"HSE06": 0.94, "screened hybrid": 1.32, "r²SCAN+rVV10": 0.62, "rev-vdW-DF2": 0.29, "r²SCAN+rVV10 with spin–orbit coupling": 0.58}, "below_the_conduction_band_eV": {"HSE06": 1.12, "screened hybrid": 1.53, "r²SCAN+rVV10": 0.91, "rev-vdW-DF2": 0.85, "r²SCAN+rVV10 with spin–orbit coupling": 0.91}}, {"transition": "(0/-1)", "from_the_vacuum_eV": {"HSE06": -5.16, "screened hybrid": -5.21, "r²SCAN+rVV10": -5.21, "rev-vdW-DF2": -5.28, "r²SCAN+rVV10 with spin–orbit coupling": -5.2}, "above_the_valence_band_eV": {"HSE06": 1.95, "screened hybrid": 2.3, "r²SCAN+rVV10": 1.59, "rev-vdW-DF2": 1.31, "r²SCAN+rVV10 with spin–orbit coupling": 1.56}, "below_the_conduction_band_eV": {"HSE06": 0.11, "screened hybrid": 0.56, "r²SCAN+rVV10": -0.06, "rev-vdW-DF2": -0.17, "r²SCAN+rVV10 with spin–orbit coupling": -0.06}}, {"transition": "(-1/-2)", "from_the_vacuum_eV": {"HSE06": -4.76, "screened hybrid": -4.82, "r²SCAN+rVV10": -4.83, "rev-vdW-DF2": -4.93, "r²SCAN+rVV10 with spin–orbit coupling": -4.83}, "above_the_valence_band_eV": {"HSE06": 2.35, "screened hybrid": 2.68, "r²SCAN+rVV10": 1.97, "rev-vdW-DF2": 1.67, "r²SCAN+rVV10 with spin–orbit coupling": 1.93}, "below_the_conduction_band_eV": {"HSE06": -0.29, "screened hybrid": 0.17, "r²SCAN+rVV10": -0.44, "rev-vdW-DF2": -0.53, "r²SCAN+rVV10 with spin–orbit coupling": -0.44}}], "agreement_of_the_methods": "HSE06, r²SCAN+rVV10 and rev-vdW-DF2 agree on the sign of the formation energy from the elements, and span 0.26 eV, or 11% of the largest. HSE06, screened hybrid, r²SCAN+rVV10 and rev-vdW-DF2 agree on its charge at mid-gap, though a level lies close to there. From the vacuum, the 4 functionals' (+2/+1) levels span 0.10 eV, or 5% of HSE06's gap. From the vacuum, the 4 functionals' (+1/0) levels span 0.13 eV, or 6% of HSE06's gap. From the vacuum, the 4 functionals' (0/-1) levels span 0.12 eV, or 6% of HSE06's gap. From the vacuum, the 4 functionals' (-1/-2) levels span 0.17 eV, or 8% of HSE06's gap.", "states": [{"charge": 2, "method": "HSE06", "net_spin_μB": 0, "structure": "One Mo lies 0.16 Å beyond the sheet's outer plane of atoms, in line with a site of S on the sheet's far side along the normal, with 4 S at 2.30 (×3) and 2.49 Å and 3 Zr at 2.88 Å. The sheet bends by 0.2 Å across the cell.", "Bader_charges_e": ["Mo +0.98"], "one_electron_levels_in_the_gap_eV": {"HSE06": ["0.43 (×2): filled, 52% on S, 33% on Mo, 16% on Zr", "1.92 (×2): empty, 39% on Zr, 37% on S, 24% on Mo"], "r²SCAN+rVV10 with spin–orbit coupling": ["0.40 (×2): filled", "0.44 (×2): filled", "1.33 (×4): empty"]}, "charge_correction_eV": 1.88, "nearest_atoms": ["Mo 0.00 0.00 1.76", "S 0.00 -2.30 1.70", "S 1.99 1.15 1.71", "S -1.99 1.15 1.71", "S 0.00 0.00 -0.73", "Zr 0.00 2.38 0.13", "Zr -2.06 -1.18 0.13", "Zr 2.05 -1.18 0.12"], "next_states_found": [{"higher_by_eV": {"HSE06": 0.0}, "net_spin_μB": 2, "structure": "One Mo lies 1.07 Å beyond the sheet's outer plane of atoms, in line with a site of Zr along the normal, with 3 S at 2.33 Å and 1 Zr at 2.71 Å. The sheet bends by 0.2 Å across the cell."}, {"higher_by_eV": {"HSE06": 0.15}, "net_spin_μB": 2, "structure": "One Mo lies 0.91 Å beyond the sheet's outer plane of atoms, in line with a site of S on the sheet's far side along the normal, with 3 S at 2.31 Å and 3 Zr at 2.94 and 3.41 (×2) Å."}]}, {"charge": 1, "method": "HSE06", "net_spin_μB": 1, "structure": "One Mo lies 0.79 Å beyond the sheet's outer plane of atoms, in line with a site of S on the sheet's far side along the normal, with 3 S at 2.31 Å and 3 Zr at 2.92 (×2) and 3.33 Å.", "largest_moments_μB": ["Mo 0.86", "S 0.07", "S 0.07"], "Bader_charges_e": ["Mo +0.88"], "one_electron_levels_in_the_gap_eV": {"HSE06": ["0.26 (×2): up, filled, 49% on S, 36% on Mo, 15% on Zr", "0.38: down, filled, 42% on Mo, 39% on S, 19% on Zr", "0.49: down, filled, 43% on S, 33% on Mo, 23% on Zr", "1.76: down, empty, 40% on S, 40% on Zr, 19% on Mo"], "r²SCAN+rVV10 with spin–orbit coupling": ["0.01: filled", "0.27: filled", "0.30: filled", "0.35: filled", "0.48: filled", "1.13: empty", "1.42: empty", "1.49: empty"]}, "charge_correction_eV": 0.54, "nearest_atoms": ["Mo 0.00 0.00 2.22", "S -0.17 -2.19 1.51", "S -1.98 0.95 1.52", "S 1.92 1.11 1.55", "Zr 1.69 -1.04 0.09", "Zr -0.06 1.99 0.09", "Zr -1.97 -1.14 -0.22", "S -0.05 -0.03 -1.49"], "next_states_found": [{"higher_by_eV": {"HSE06": 0.03}, "net_spin_μB": 1, "structure": "One Mo lies 0.15 Å beyond the sheet's outer plane of atoms, in line with a site of S on the sheet's far side along the normal, with 4 S at 2.27, 2.35 (×2) and 2.48 Å and 3 Zr at 2.84 (×2) and 2.89 Å. Of the host's atoms, these have drawn apart: S–Zr from 2.56 to 3.03 Å. The sheet bends by 0.2 Å across the cell."}, {"higher_by_eV": {"HSE06": 0.19}, "net_spin_μB": 5, "structure": "One Mo lies 0.97 Å beyond the sheet's outer plane of atoms, in line with a site of S on the sheet's far side along the normal, with 3 S at 2.40 Å and 3 Zr at 3.25 Å."}]}, {"charge": 0, "method": "HSE06", "net_spin_μB": 0, "structure": "One Mo lies 0.73 Å beyond the sheet's outer plane of atoms, in line with a site of S on the sheet's far side along the normal, with 3 S at 2.32 Å and 3 Zr at 2.92 Å.", "Bader_charges_e": ["Mo +0.70"], "one_electron_levels_in_the_gap_eV": {"HSE06": ["0.18: filled, 47% on Mo, 36% on S, 17% on Zr", "0.41 (×2): filled, 44% on S, 34% on Mo, 22% on Zr"], "r²SCAN+rVV10 with spin–orbit coupling": ["0.15 (×2): filled", "0.38 (×4): filled"]}, "nearest_atoms": ["Mo 0.00 0.00 2.19", "S 1.94 1.12 1.56", "S 0.00 -2.24 1.56", "S -1.94 1.12 1.56", "Zr 1.75 -1.01 0.09", "Zr 0.00 2.02 0.09", "Zr -1.75 -1.01 0.09", "S 0.00 0.00 -1.50"], "next_states_found": [{"higher_by_eV": {"HSE06": 0.36}, "net_spin_μB": 2, "structure": "One Mo lies 0.22 Å beyond the sheet's outer plane of atoms, in line with a site of S on the sheet's far side along the normal, with 4 S at 2.34 (×3) and 2.50 Å and 3 Zr at 2.85 Å. The sheet bends by 0.3 Å across the cell."}]}, {"charge": -1, "method": "HSE06", "net_spin_μB": 1, "structure": "One Mo lies 0.74 Å beyond the sheet's outer plane of atoms, in line with a site of S on the sheet's far side along the normal, with 3 S at 2.33 Å and 3 Zr at 2.93 Å.", "largest_moments_μB": ["Mo 0.97"], "Bader_charges_e": ["Mo +0.61"], "one_electron_levels_in_the_gap_eV": {"HSE06": ["0.21: up, filled, 47% on Mo, 36% on S, 17% on Zr", "0.34: up, filled, 41% on S, 39% on Mo, 20% on Zr", "0.49: up, filled, 39% on S, 36% on Mo, 25% on Zr", "1.23: up, filled, 48% on Mo, 31% on S, 21% on Zr", "0.55: down, filled, 37% on Mo, 36% on S, 27% on Zr", "0.67: down, filled, 38% on S, 31% on Mo, 31% on Zr", "0.71: down, filled, 37% on S, 32% on Zr, 31% on Mo"], "r²SCAN+rVV10 with spin–orbit coupling": ["0.20: filled", "0.33: filled", "0.41: filled", "0.48: filled", "0.57 (×2): filled", "1.21: filled"]}, "charge_correction_eV": 0.35, "nearest_atoms": ["Mo 0.00 0.00 2.21", "S 0.00 -2.23 1.56", "S 1.95 1.10 1.55", "S -1.95 1.10 1.55", "Zr 0.00 2.00 0.06", "Zr 1.76 -1.03 0.10", "Zr -1.75 -1.03 0.10", "S 0.00 -0.03 -1.50"], "next_states_found": [{"higher_by_eV": {"HSE06": 0.38}, "net_spin_μB": 3, "structure": "One Mo lies 0.80 Å beyond the sheet's outer plane of atoms, in line with a site of S on the sheet's far side along the normal, with 3 S at 2.33 and 2.35 (×2) Å and 3 Zr at 2.98 (×2) and 3.15 Å."}]}, {"charge": -2, "method": "HSE06", "net_spin_μB": 2, "structure": "One Mo lies 0.76 Å beyond the sheet's outer plane of atoms, in line with a site of S on the sheet's far side along the normal, with 3 S at 2.33 Å and 3 Zr at 2.95 Å.", "largest_moments_μB": ["Mo 1.81", "S 0.07", "S 0.07", "S 0.07"], "Bader_charges_e": ["Mo +0.55"], "one_electron_levels_in_the_gap_eV": {"HSE06": ["0.36: up, filled, 47% on Mo, 32% on S, 20% on Zr", "0.49 (×2): up, filled, 41% on Mo, 36% on S, 23% on Zr", "1.35 (×2): up, filled, 47% on Mo, 30% on S, 23% on Zr", "0.89: down, filled, 38% on Zr, 35% on S, 28% on Mo", "0.99 (×2): down, filled, 40% on Zr, 34% on S, 26% on Mo"], "r²SCAN+rVV10 with spin–orbit coupling": ["0.32: filled", "0.47 (×2): filled", "0.66: filled", "0.78 (×2): filled", "1.27 (×2): filled"]}, "charge_correction_eV": 1.63, "nearest_atoms": ["Mo 0.00 0.00 2.24", "S 1.93 1.12 1.57", "S 0.00 -2.23 1.57", "S -1.93 1.11 1.57", "Zr 1.76 -1.01 0.09", "Zr 0.00 2.03 0.09", "Zr -1.76 -1.01 0.09", "S 0.00 0.00 -1.50"], "next_states_found": [{"higher_by_eV": {"HSE06": 0.52}, "net_spin_μB": 0, "structure": "One Mo lies 0.67 Å beyond the sheet's outer plane of atoms, in line with a site of S on the sheet's far side along the normal, with 3 S at 2.30 and 2.33 (×2) Å and 3 Zr at 2.87 (×2) and 2.92 Å."}]}], "lowest_neutral_shapes_of_the_search": [{"method": "r²SCAN+rVV10, roughly, in the small cell", "above_the_lowest_eV": 0.0, "net_spin_μB": 0, "structure": "One Mo lies 0.72 Å beyond the sheet's outer plane of atoms, in line with a site of S on the sheet's far side along the normal, with 3 S at 2.32 Å and 3 Zr at 2.93 Å."}, {"method": "r²SCAN+rVV10, roughly, in the small cell", "above_the_lowest_eV": 0.39, "net_spin_μB": 2, "structure": "One Mo lies 0.16 Å beyond the sheet's outer plane of atoms, in line with a site of S on the sheet's far side along the normal, with 4 S at 2.33 (×3) and 2.51 Å and 3 Zr at 2.85 Å."}, {"method": "r²SCAN+rVV10, roughly, in the small cell", "above_the_lowest_eV": 0.47, "net_spin_μB": 2, "structure": "One Mo lies 0.75 Å beyond the sheet's outer plane of atoms, in line with a site of S on the sheet's far side along the normal, with 3 S at 2.32 Å and 3 Zr at 2.94, 2.97 and 3.20 Å."}, {"method": "r²SCAN+rVV10, roughly, in the small cell", "above_the_lowest_eV": 1.0, "net_spin_μB": 0, "structure": "One Mo lies 0.84 Å beyond the sheet's outer plane of atoms, in line with a site of Zr along the normal, with 3 S at 2.32 Å and 1 Zr at 2.46 Å."}], "run_times": ["r²SCAN+rVV10 single point in our DFT code (36 atoms): 11 s on 4 vCPUs (AMD EPYC).", "r²SCAN+rVV10 rough relaxations of the search, up to eight in turn, in our DFT code, 20 runs (37 atoms): 78 to 2,769 s each on 4 vCPUs (AMD EPYC, AMD EPYC 9755).", "relaxations with a learned potential, and not DFT (37 atoms): 11 s on one shared H100.", "r²SCAN+rVV10 single point in our DFT code, 7 runs (108 to 109 atoms): 29 to 158 s each on 16 vCPUs (AMD EPYC, AMD EPYC 9755, Intel Xeon 6975P-C).", "r²SCAN+rVV10 relaxation in our DFT code, 15 runs (109 atoms): 83 to 517 s each on 16 vCPUs (AMD EPYC, AMD EPYC 9755, Intel Xeon 6975P-C).", "HSE06 single point in our DFT code (108 atoms): 15 s on one H200.", "HSE06 relaxation in our DFT code, 18 runs (109 atoms): 14 to 42 s each on one H100.", "HSE06 search for a lower electronic state in our DFT code, 7 runs (109 atoms): 27 to 78 s each on one H100.", "r²SCAN+rVV10 search for a lower electronic state in our DFT code, 7 runs (109 atoms): 310 to 903 s each on 16 vCPUs (AMD EPYC 9755).", "screened hybrid single point in our DFT code (108 atoms): 24 s on one H100.", "screened hybrid single point with a search for a lower electronic state in our DFT code, 5 runs (109 atoms): 41 to 157 s each on one H100.", "rev-vdW-DF2 single point in our DFT code (108 atoms): 21 s on 16 vCPUs (AMD EPYC).", "rev-vdW-DF2 relaxation with a search for a lower electronic state in our DFT code, 5 runs (109 atoms): 117 to 373 s each on 16 vCPUs (AMD EPYC 9755, Intel Xeon 6975P-C).", "r²SCAN+rVV10 spin–orbit single point in our DFT code (108 atoms): 16 s on one H200.", "r²SCAN+rVV10 spin–orbit single point with a search for a lower electronic state in our DFT code, 5 runs (109 atoms): 17 to 57 s each on one H100."]}